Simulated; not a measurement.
{"formula": "Ag2SiSe3", "space_group": "P2_1/c", "property": "point defect", "of": {"defect": "interstitial Si"}, "method": {"name": "r²SCAN supercell at one k-point, searched from several starting structures in PBEsol, corrected for its size, and set against HSE06's band edges", "program": "VASP 6.6.1, with our DFT code for the band edges and the permittivity, and pydefect 0.10.1 for the correction"}, "notes": ["Charges from +4 to −2 were calculated, in a supercell of 48 atoms whose images lie 9.8 Å apart. There, at one mean-value k-point, away from Γ, VASP relaxed 26 defect structures with PBEsol, and then, with r²SCAN, the best at each charge that the defect held. A relaxation stops, often at its first step in the second functional, once it is predicted to gain under 4 meV more in the first or 8 meV in the second, and that gain is counted. One that runs out of steps may have up to 50 meV left. The size correction (after Kumagai and Oba) uses a static permittivity of 10.3 to 12.2 by axis.", "The remaining notes are on the crystal's structure and ground state.", "r²SCAN puts Cu's and Ag's filled d levels too high, so such a compound's gap is typically 0.6 to 1.1 eV too narrow, and can close."], "caution": "Some of these results are doubtful; see the notes after them.", "structure": {"cell": {"a": 6.865, "b": 6.967, "c": 13.838, "beta": 117.86}, "sites": [["Ag", "4e", 0.013, 0.1344, 0.3654], ["Ag", "4e", 0.266, 0.5412, 0.7605], ["Si", "4e", 0.341, 0.6551, 0.4993], ["Se", "4e", 0.0387, 0.7473, 0.8476], ["Se", "4e", 0.3448, 0.1772, 0.0239], ["Se", "4e", 0.3874, 0.6964, 0.1523]], "relaxed_in": "r²SCAN", "starting_structure": "a guess, made by putting other elements into another crystal's structure, and relaxing or resizing it with learned potentials"}, "values": {"host_band_gap_eV": 1.68, "stable_charges": [2, 0, -1], "further_charges_may_be_stable": true, "transition_levels": [{"charges": "+2/0", "above_valence_band_eV": 0.58, "below_conduction_band_eV": 1.1}, {"charges": "0/-1", "above_valence_band_eV": 1.46, "below_conduction_band_eV": 0.22}], "formation_energy_with_fermi_level_at_valence_band_top_eV": {"+4": 2.02, "+3": 1.51, "+2": 1.21, "+1": 1.8, "0": 2.37, "-1": 3.83, "-2": 5.51}, "formation_energy_with_fermi_level_in_mid_gap_eV": 2.37, "growth_for_these_energies": {"favours_the_defect": "most", "chemical_potentials_from_elements_at_0_K_eV": {"Si": -0.49}, "in_equilibrium_with": ["the phases into which the crystal would decompose, in its place", "elemental Ag", "solid Ag₈SiSe₆ from Alexandria", "solid SiSe₂ (structure by analogy)"]}, "opposite_growth": {"chemical_potentials_from_elements_at_0_K_eV": {"Si": -1.58}, "in_equilibrium_with": ["the phases into which the crystal would decompose, in its place", "elemental Se", "solid SiSe₂ (structure by analogy)"], "adds_to_formation_energy_eV": 1.08}, "unpaired_electrons": {"+2": 0, "0": 0, "-1": 1}, "capture_of_a_carrier": {"charge_before": 2, "captures": "electron", "zero_phonon_line_eV": 1.09, "relaxation_energy_eV": 0.78, "mean_phonon_energy_meV": null, "huang_rhys_factor": null, "classical_barrier_to_nonradiative_capture_eV": null, "emission_peak_if_radiative_eV": null, "emission_width_at_300_K_eV": null}}, "ground_state": {"method": "r²SCAN", "program": "our DFT code", "energy_above_hull_meV_per_atom": 18, "magnetic_order": "none"}, "notes_on_the_results": {"notes": ["Aligned by the mean electrostatic potential, HSE06's valence-band top lies 0.39 eV below r²SCAN's, and its conduction-band bottom 0.18 eV above r²SCAN's, whose gap is 1.11 eV with the supercell's settings. Unless it is said below, a deep level stays put while those edges move, so its depth changes by that edge's shift.", "The level (+2/0) takes more than one electron at once, but there the charge +1 lies 0.01 eV higher, so near that a negative U isn't shown.", "At a charge of +2, it has 3 Se at 2.54 to 3.09 Å and 2 Ag at 2.62 Å. At a charge of 0, it has 1 Se at 2.18 Å, 1 Si at 2.31 Å and 2 Ag at 2.45 to 2.48 Å, and one Ag atom has moved 2.2 Å away from it. At a charge of −1, with one unpaired electron and 53% of the atoms' spin on one Si, one Ag and one Se, it has 1 Se at 2.28 Å, 2 Si at 2.31 to 2.37 Å and 1 Ag at 2.50 Å, and 2 Ag atoms have moved 1.3 to 1.5 Å off their sites.", "At a charge of −2 it or the atoms near it can rearrange, but the best such structure that was found misses being stable by 0.00 eV where it comes nearest: it has 2 Si at 2.30 to 2.39 Å, 1 Se at 2.34 Å and 1 Ag at 2.48 Å, and 2 Ag atoms have moved 1.1 to 1.2 Å off their sites.", "These energies put the crystal 18 meV per atom above its competing phases of other formulas, which is within the functional's error, so it is taken as level with them, which narrows the chemical potentials' range or fixes them. From its element at 0 K, whatever else that would form, it costs 0.50 eV less.", "At a charge of +2 the defect can capture an electron from the conduction-band bottom, which frees 1.09 eV. The atoms then rearrange, by 34.7 amu^½ Å in mass-weighted distance, and give 0.78 eV to phonons, so the emission peaks at 0.31 eV. Of that relaxation, 0.10 eV is the correction for the cell's size, mostly for the ions' polarisation beyond it. The motion and its forces are only those within the cell. An atom moves by 1.5 Å or more, so that distance is too long if a like site lies nearer. By the forces that set off that motion, the phonons' mean energy is 12 meV, and so the Huang–Rhys factor is 67. That makes the band 0.22 eV wide at half its height in the cold, and 0.48 eV at 300 K. The two states' parabolas cross 0.03 eV up, which is the classical barrier to capture without light. Any error in HSE06's gap passes into these energies. This capture is at the level (+2/+1), 0.59 eV above the valence-band top and 1.09 eV below the conduction-band bottom. That isn't among the levels above, since the state at a charge of +1 misses being stable by 0.01 eV where it comes nearest. In that state, with one unpaired electron and 41% of the atoms' spin on two Se, it has 1 Se at 2.18 Å, 1 Si at 2.33 Å and 2 Ag at 2.45 to 2.48 Å, and one Ag atom has moved 2.3 Å towards it. One pair of parabolas doesn't describe so long a move, so the phonons' energy, the Huang–Rhys factor and the barrier can't be trusted. By these energies so much of what the capture frees goes to phonons that it would hardly give light, so its peak and width are only for information. In our tests in GaN, this method's emission peaks were 0.15 to 0.9 eV too low.", "At a charge of +4 and −2 at least one starting structure didn't settle, or rearranged the whole cell, and is left out.", "The size correction reaches 3.0 eV, so the energy at a charge of +4 and +3 is less sure. Each charge's spin was chosen at a k-point that splits degenerate levels, and in PBEsol unless another came close there, so a higher one may be the true one. Only its likeliest places were calculated, so a lower one may have been missed. At a charge of 0 it has pushed one Ag so far that it may have taken that atom's site, and left that atom as the interstitial. The two may then cost less apart. Only the nearest neighbours are listed, so longer bonds may be left out.", "The remaining notes are on the crystal's structure and ground state.", "An estimate puts this formula's other structure higher. It rests on a stored DFT result in our DFT code's r²SCAN+rVV10, shifted by a fit to the scale of our DFT code's r²SCAN. Only the shift depends on a structure that a learned potential relaxed."], "on_the_method": {"known_error": "This sort of defect wasn't checked systematically, but donors' levels deeper than 0.1 eV were 0.4 eV from measured ones on average, and anion vacancies' 0.6 eV; formation energies were 0.5 eV off for Schottky and Frenkel pairs, nearly all in halides, and a like calculation of neutral oxygen vacancies was 0.8 eV off."}}, "run_times": {"this_property": ["Our DFT code, r²SCAN single point (24 atoms, 18 k-points): 22 s on 4 vCPUs (AMD EPYC).", "Our DFT code, HSE06 single point with band energies (24 atoms, 36 k-points, bands at 3 k-points): 8.3 min on 32 vCPUs (AMD EPYC).", "Our DFT code, r²SCAN single point with band energies (24 atoms, 36 k-points, bands at 4 k-points): 13 s on 16 vCPUs (AMD EPYC).", "Our DFT code, r²SCAN DFPT Γ-point phonons, permittivity and Born charges with their ground state (24 atoms, 48 k-points, further k-points of its own for the field's response): 8.9 min on 16 vCPUs (AMD EPYC).", "pydefect, finite-size charge corrections, 29 runs: 2 to 5 s each on 4 vCPUs, summing to 80 s.", "Its runs, timed or not, include those on the perfect crystal, and any on an element, but not those behind its hull of competing phases."]}}